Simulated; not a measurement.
{"formula": "GdB6", "space_group": "Pm-3m", "property": "a lanthanide's 4f levels, the gap with them, and whether a valence holds", "method": {"name": "r²SCAN+U on the 4f shell, starting from the crystal as relaxed in r²SCAN", "program": "our DFT code", "settings": {"U": 5, "valence": 3}, "run_in": "r²SCAN+U, with Gd³⁺ and U = 5 eV", "in_general": "The crystal is recalculated, unmoved, with U on the 4f electrons, their spins usually parallel, without spin–orbit coupling or multiplets. Gaps are mostly too narrow: at U = 5 eV, EuO gets 0.3 eV in its measured cell, against 0.9 measured (Steeneken, arXiv:1203.6771), and less if relaxed without U. Trivalent ions' 4f levels lie 1.5 to 2.5 eV too low against anions' states, which widens Ce³⁺'s gaps. Our DFT code or VASP gives the states and their weights on the 4f shell, and our own scripts steer the shell to its valence and read the levels from those weights.", "caveats": ["The U of 5 eV was chosen here among published values, partly by the measured gaps of the lanthanides' sesquioxides, which may have included this crystal."]}, "structure": {"cell": {"a": 4.1}, "sites": [["Gd", "1a", 0, 0, 0], ["B", "6f", 0.1991, 0.5, 0.5]], "relaxed_in": "r²SCAN", "starting_structure": "a measured one from the Crystallography Open Database"}, "values": {"band_gap_with_the_4f_electrons_by_r²SCAN+U_in_eV": 0, "position_of_the_highest_filled_4f_level_by_r²SCAN+U_in_eV": -9.5, "position_of_the_lowest_empty_4f_level_by_r²SCAN+U_in_eV": 2.3, "whether_the_4f_shell_keeps_its_valence_in_r²SCAN+U": true}, "notes_on_the_results": {"notes": ["4f levels: our DFT code calculated the crystal again in r²SCAN+U, with U − J = 5 eV on Gd's 4f electrons, which are in the valence, without spin–orbit coupling and without moving an atom. It started Gd as Gd³⁺, 4f⁷, with all 4f spins parallel.", "The shell keeps that count. Its empty orbitals take 0.03 electrons more, by mixing with the neighbours' states.", "The highest filled 4f level is centred 9.5 eV below the Fermi level, and the lowest empty one 2.3 eV above the Fermi level.", "Band gap with the 4f electrons: none.", "The spin moment on Gd is 7.11 μB, and the net spin moment 7.26 μB per formula unit."]}, "run_times": {"this_calculation": ["Our DFT code, r²SCAN+U ground state (7 atoms, 256 k-points, spin-polarised): 2 s on 16 vCPUs (AMD EPYC)."]}}